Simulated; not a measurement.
{"formula": "Sc3Zn2Al", "space_group": "Cmmm", "property": "optical response and colour of a metal", "method": {"name": "r²SCAN", "program": "dft", "known_error": "In our tests on 21 metals, its reflectance near 633 nm missed the measured one by 4 percentage points in the median, but by 19 to 28 in copper, TiN and AuAl₂, and in an earlier test by 38 in VN."}, "notes": ["The spectrum is that of independent particles, without local fields or spin–orbit coupling. The free electrons' damping isn't calculated, but taken as 0.1 eV. The transitions between bands are smeared by 0.1 eV, and their lifetimes, which would smooth peaks and dips, are left out.", "A reflectance is a flat surface's at normal incidence, and the colour is that of its mirror reflection in daylight. They and ε are means over polarisations. The film is free-standing and has that mean ε, and the sunlight is AM1.5G. The sphere is far smaller than the wavelength, and a value for a range is a mean over photon energy.", "The lowest plasmon is taken as the first energy at which ε₁ rises through zero with an ε₂ under 2, or under 5 if that zero is sharp. The strongest peak of energy loss can lie far higher. Over 8 eV ε₁ often grazes zero, so the plasmon can be many eV wide, and another zero could have counted. Its energy hasn't been tested against measurement."], "structure": {"cell": {"a": 4.734, "b": 14.221, "c": 3.342}, "sites": [["Sc", "2a", 0, 0, 0], ["Sc", "4i", 0, 0.3294, 0], ["Zn", "4j", 0, 0.1631, 0.5], ["Al", "2c", 0.5, 0, 0.5]], "relaxed_in": "r²SCAN", "starting_structure": "a calculated one from the Alexandria database"}, "values": {"unscreened_plasma_energy_of_free_electrons_eV": 3.62, "least_unscreened_plasma_energy_over_polarisations_eV": 3.37, "polarisation_of_plasmon_and_onset": "along c", "lowest_plasmon_eV": 13.76, "interband_onset_eV": null, "reflectance_percent": {"450 nm": 49, "550 nm": 54, "633 nm": 56, "650 nm": 56}, "permittivity_at_633_nm": {"ε1": -0.12, "ε2": 23}, "interband_ε2": {"0.5 eV": 21, "0.75 eV": 6.3, "1 eV": 10, "1.25 eV": 21, "1.5 eV": 28, "2 eV": 22, "3 eV": 13, "5 eV": 6.8}, "plasmonic_quality_−ε1/ε2_at_633_nm": 0.01, "colour_CIELAB": {"L*": 78, "a*": 1, "b*": 5, "C*": 5}, "sunlight_absorbed_by_an_opaque_piece_percent": 47, "daylight_through_a_10_nm_film_percent": 24, "width_of_hyperbolic_range_eV": 0.0, "absorption_of_a_small_sphere_in_water_um2_per_um3": {"400 to 700 nm": 16, "700 to 1350 nm": 4.2}, "mean_interband_ε2_from_800_to_2500_nm": 15}, "ground_state": {"method": "r²SCAN", "program": "dft", "energy_above_hull_meV_per_atom": 0, "magnetic_order": "none"}, "notes_on_the_results": {"notes": ["The free electrons' plasma energy is 3.62 eV (3.5 along a, 3.4 along b and 3.9 along c). The plasmon is given for light polarised along c, where the crystal conducts best. That polarisation's ε₁ first rises through zero at 0.78 eV, but with an ε₂ of 10 that is too damped to count as a plasmon. The lowest zero that is sharp, or has little loss, is the plasmon at 13.76 eV.", "Up to 8 eV, the mean ε₂ of the transitions between bands has local peaks of 28 at 1.6 eV and 12 at 6.0 eV. For light polarised along c, the ε₂ of the transitions between bands is already over 1 at 0.3 eV, the lowest energy that is looked at, so no onset is given. A clear window, in which it stays under 1 just above the plasmon, is looked for only where the plasmon lies under 5 eV.", "At 633 nm, by axis, ε is 1.2 + 23i along a, −0.60 + 23i along b and −0.92 + 24i along c. Depending on the polarisation, it reflects 55% along a, 56% along b and 58% along c, a contrast of 3 points.", "Between 0.5 and 5 eV, a small sphere of it in water absorbs with its most prominent peak at 4.96 eV, where its cross-section for each volume is 61 μm² per μm³ and ε is 0.00 + 6.1i for the polarisation that absorbs most. The sphere's plasmon needs ε₁ near −3.5 and a small ε₂.", "From 4.68 eV to 5.22 eV, ε₁ is negative for one polarisation and positive for another, and that is the widest of several such stretches. But to count as hyperbolic it has to be larger in size than ε₂ in both, and no such range is 0.05 eV wide. Within that stretch it comes nearest at 5.04 eV, where ε is −0.60 + 7.2i along a, 0.42 + 7.0i along b and 0.68 + 6.2i along c."]}, "run_times": {"this_property": ["r²SCAN single point with independent-particle optics (6 atoms, 486 k-points, 80 bands, k·p interpolation between the k-points): 56 s on 4 vCPUs (AMD EPYC)."]}}